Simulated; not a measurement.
{"formula": "Y2AgZn4Al3", "space_group": "P-4m2", "property": "electric field gradients and quadrupole couplings", "method": {"name": "r²SCAN", "program": "dft", "known_error": "In our tests on 74 crystals, 83 quadrupole couplings of various elements lay typically 10% from the measured ones, and within 25% four times in five, though small ones can be far off."}, "notes": ["The gradients are for atoms at rest. Vzz is the tensor's principal value of largest size. A coupling is the size of eQVzz/h, for the isotope's tabulated quadrupole moment Q (Stone, IAEA, INDC(NDS)-0833, 2021). A site's number counts its element's sites in the structure's order.", "At Y, Ag, Zn1, Zn2 and Zn3, a coarser mesh of k-points may change the gradient by up to a quarter, or by 0.04 × 10²¹ V/m² where it is small."], "caution": "Some of these results are doubtful; see the notes after them.", "values": {"sites": {"Y": {"Vzz_1e21_V_per_m2": 3.82, "asymmetry": 0.28}, "Ag": {"Vzz_1e21_V_per_m2": -1.6, "asymmetry": 0.0}, "Zn1": {"Vzz_1e21_V_per_m2": -3.18, "asymmetry": 0.0, "isotope": "67Zn", "quadrupole_coupling_size_MHz": 9.39, "highest_NQR_line_MHz": 2.82}, "Zn2": {"Vzz_1e21_V_per_m2": -2.8, "asymmetry": 0.0, "isotope": "67Zn", "quadrupole_coupling_size_MHz": 8.25, "highest_NQR_line_MHz": 2.47}, "Zn3": {"Vzz_1e21_V_per_m2": 0.45, "asymmetry": 0.2, "isotope": "67Zn", "quadrupole_coupling_size_MHz": 1.32, "highest_NQR_line_MHz": 0.392}, "Al1": {"Vzz_1e21_V_per_m2": -0.75, "asymmetry": 0.0, "Vzz_axis": "along c", "isotope": "27Al", "quadrupole_coupling_size_MHz": 2.66, "highest_NQR_line_MHz": 0.797}, "Al2": {"Vzz_1e21_V_per_m2": -0.1, "asymmetry": 0.88, "Vzz_axis": "at right angles to c", "isotope": "27Al", "quadrupole_coupling_size_MHz": 0.357, "highest_NQR_line_MHz": 0.096}}}, "structure": {"cell": {"a": 4.169, "c": 10.695}, "sites": [["Y", "2g", 0, 0.5, 0.256], ["Ag", "1a", 0, 0, 0], ["Zn", "1c", 0.5, 0.5, 0.5], ["Zn", "1d", 0, 0, 0.5], ["Zn", "2g", 0, 0.5, 0.8589], ["Al", "1b", 0.5, 0.5, 0], ["Al", "2g", 0, 0.5, 0.6338]], "relaxed_in": "r²SCAN", "starting_structure": "a calculated one from the Alexandria database"}, "ground_state": {"method": "r²SCAN", "program": "dft", "energy_above_hull_meV_per_atom": 56, "magnetic_order": "none"}, "notes_on_the_results": {"notes": ["At Al2, a coarser mesh of k-points changes the gradient by 26%.", "By Löwdin's projections, Al1's p orbital along the axis of Vzz holds 1.03 electrons, and the two across it 1.01 each on average; Al2's p orbital along the axis of Vzz holds 1.06 electrons, and the two across it 1.04 each on average. These counts move charge from anions to cations, so they compare only between sites with like neighbours, and to about 0.03 electron. In our tests an imbalance of under 0.2 electron followed the gradient poorly.", "Where the asymmetry is near 1, Vzz's sign and axis say little."]}, "run_times": {"this_property": ["r²SCAN single point with electric field gradients (10 atoms, 2,250 k-points): 25 s on 16 vCPUs (AMD EPYC).", "r²SCAN single point with electric field gradients (10 atoms, 968 k-points): 38 s on 4 vCPUs (AMD EPYC).", "r²SCAN single point (10 atoms, 486 k-points): 30 s on 4 vCPUs (AMD EPYC).", "Together these used 11 vCPU-minutes."]}}